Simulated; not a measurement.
{"formula": "GaSb0.244P0.756", "space_group": "F-43m", "property": "random alloy", "of": {"alloy": "GaSb1-xPx", "x": 0.756}, "method": {"name": "r²SCAN+rVV10 on a special quasirandom cell of 90 atoms, at 0 K and without the entropy of mixing; the gap is HSE06's without spin–orbit coupling, self-consistent on one k-point, plus what a dense mesh adds in the end members, and with degenerate band edges averaged", "program": "The DFT code, and icet 4.0 for the arrangement", "known_error": "In our tests on 14 alloys of tetrahedral semiconductors, the gap (with spin–orbit coupling, where that was calculated) was on average 0.2 eV narrower than the measured one (mostly at low temperature); and outside the nitrides the bowing was on average 0.1 eV off, and usually too small."}, "notes": ["A point with no name holds a band edge of an end member, and in the alloy may lie on a valley's slope.", "The distances are means over each shared site's 4 nearest atoms.", "Our list of phases has no other structure of this formula, so none was compared.", "Coordinates of k are in the reciprocal axes of the conventional cell."], "caution": "Some of these results are doubtful; see the notes after them.", "values": {"band_gap_eV": 1.81, "band_gap_with_spin_orbit_eV": 1.71, "gap_type": "indirect", "valence_top_at": "Γ", "conduction_bottom_at": "near k = (0.85, 0, 0)", "least_direct_gap_eV": 1.91, "gaps_to_the_conduction_edge_at_other_points_eV": {"L": 1.87, "near k = (0.35, 0.35, 0.35)": 2.03}, "bowing_at_this_x_eV": 1.23, "bowing_with_spin_orbit_eV": 1.39, "end_members_gaps_in_this_structure_eV": {"GaSb": 0.87, "GaP": 2.25}, "mixing_energy_meV_per_atom": 43.0, "interaction_parameter_eV_per_shared_site": 0.466, "formation_energy_eV_per_atom": -0.396, "density_g_per_cm3": 4.66, "volume_Å3_per_atom": 21.89, "volume_above_vegards_law_percent": -0.3, "mean_nearest_neighbour_distances_Å": {"Ga–Sb": 2.58, "Ga–P": 2.38}}, "structure": {"cell": {"a": 5.594}, "sites": [["Ga", "4a", 0, 0, 0], [{"Sb": 0.244, "P": 0.756}, "4c", 0.25, 0.25, 0.25]], "relaxed_in": "r²SCAN+rVV10", "starting_structure": "one between the relaxed GaSb and GaP, both begun in the structure of GaSb, which is a calculated one from the Materials Project"}, "ground_state": {"method": "r²SCAN+rVV10", "program": "dft", "energy_above_hull_meV_per_atom": 43}, "notes_on_the_results": {"notes": ["The valence top is the mean of levels that lie up to 0.20 eV apart in this cell.", "The gap with spin–orbit coupling is HSE06's, less the 0.10 eV that the coupling takes from r²SCAN+rVV10's gap in this cell.", "The bowing is of the gap from Γ to near k = (0.85, 0, 0), which is 1.38 eV in GaSb and 2.25 in GaP.", "The structure is the supercell's average, in GaSb's symmetry, and the atoms lie up to 0.35 Å from its sites. A learned potential took the relaxation's first steps, and DFT finished it.", "The formation energy is relative to α-Ga, black P (measured enthalpies start from red P or else from white P, which lies higher) and rhombohedral Sb."]}, "run_times": {"this_property": ["r²SCAN+rVV10 single point, 7 runs (2 atoms): from 2 s (6×6×6 k-mesh) to 8 s (9×9×9 k-mesh) on 4 vCPUs, summing to 34 s.", "r²SCAN+rVV10 relaxation, 2 runs (2 atoms, 4 steps): 3 s (6×6×6 k-mesh) and 8 s (7×7×7 k-mesh) on 4 vCPUs.", "r²SCAN+rVV10 relaxation (90 atoms, 2×2×2 k-mesh, 4 steps): 6.7 min on 16 vCPUs (AMD EPYC).", "r²SCAN+rVV10 single point with band energies, 7 runs (2 atoms): from 1 s (6×6×6 k-mesh, bands at 8 k-points) to 14 s (7×7×7 k-mesh, bands at 83 k-points) on 4 vCPUs, summing to 29 s.", "r²SCAN+rVV10 single point with band energies (90 atoms, 1 k-point, bands at 16 k-points): 5.6 min on 16 vCPUs (AMD EPYC).", "r²SCAN+rVV10+SOC single point with band energies, 4 runs (2 atoms): from 7 s (6×6×6 k-mesh, bands at 8 k-points) to 12 s (6×6×6 k-mesh, with a search for the band edges) on 4 vCPUs, summing to 35 s.", "r²SCAN+rVV10+SOC single point with band energies (90 atoms, 1 k-point, bands at 2 k-points): 50 min on 16 vCPUs (AMD EPYC).", "The learned potential PET-MAD, first guess at the structure, which DFT may not use (2 atoms): 12 s on 4 vCPUs (AMD EPYC).", "The learned potential PET-MAD, relaxations of the shaken end members, with the choice of their supercell (90 atoms): 49 s on 4 vCPUs (AMD EPYC).", "HSE06 single point with band energies, 4 runs (2 atoms, bands at 5 k-points): from 5 s (6×6×6 k-mesh) to 16 s (45 k-points) on 16 vCPUs (AMD EPYC), summing to 43 s.", "icet and the learned potential PET-MAD, search for a special quasirandom structure, and its relaxation to start DFT from (90 atoms): 43 s on 4 vCPUs (AMD EPYC).", "HSE06 single point with unfolded bands (90 atoms, 1 k-point, bands at 5 k-points): 44 min on 16 vCPUs (AMD EPYC).", "Together these used 29 vCPU-hours.", "Of these, the runs added for a random alloy's supercell used 29 vCPU-hours.", "Its runs, timed or not, include those on its pure end members."]}}